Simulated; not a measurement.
{"formula": "ErCrO3", "space_group": "Pnma", "property": "lattice thermal conductivity", "of": {"temperature_K": 300}, "method": {"name": "the phonons' Boltzmann equation with three-phonon, four-phonon and isotope scattering but none by spins, and wave-like tunnelling between branches, on forces from r²SCAN+U", "program": "Our DFT code, phono3py 4.13 and FourPhonon 1.3, with our own scripts for the force constants", "known_error": "In our test of r²SCAN near 300 K on 44 crystals that are bonded in three dimensions, it lay typically 13% above single crystals' measured values and 50% above polycrystals', and one in ten was off by a factor of 2. None of those was a metal or a magnet, or held hydrogen."}, "notes": ["The conductivity is a mean over directions, for the perfect lattice as it is at 0 K, whether or not that survives to this temperature.", "The force constants were fitted to the forces in 70 randomly displaced supercells, with Born charges found by perturbation theory in our DFT code with PBEsol+U, on the crystal as relaxed in that, with a U of 2.8 eV on Cr.", "The forces are those of the antiferromagnetic state that was calculated, at 0 K. Heat that the spins carry is left out, and so is their scattering of phonons. That scattering would lower the lattice's part, above all where the spins are disordered. In our test at 300 K, MnF₂, MnO and MnTe, and NiO and Fe₂O₃ with a U, came out at 0.7 to 1.4 times their measured conductivities, but Cr₂O₃ at 3.4 times.", "The strongest bonds set the cubic forces' share, which says little of a loosely held atom.", "The carriers' medians are weighted by the heat that each mode carries, and that of the free path needn't be the product of the other two. These medians follow whichever modes still carry the heat, so more scattering can raise them.", "Branches are counted from the lowest at each wavevector.", "The phonons' mesh has 315 wavevectors, and a listed mode's share of the heat is that of all its equivalent wavevectors together. The modes nearest Γ also stand for the longer waves that the mesh misses, so their shares, and those of the lowest frequencies, depend on the mesh.", "Tunnelling between branches is in the conductivity, and is left out of the shares of the heat and of the medians.", "The 4f levels of Er, which scatter phonons and hold heat in a real crystal, are left out.", "The heat capacity and the diffusivity too are the vibrations' alone.", "Wavevectors q are in the reciprocal axes of the conventional cell.", "Our tests of these vibrations against measurement had no crystal with a partly filled 4f shell in the core.", "The remaining notes are on the crystal's structure and ground state.", "Er is calculated as trivalent, with its 4f electrons held in the core, so their moment and levels are left out. Its PAW file is pslibrary's, regenerated with an added f projector that was set by agreement with VASP.", "In our tests on oxides, the gap in r²SCAN with a U missed measured ones by 0.5 eV on average, and was about as often too wide as too narrow.", "r²SCAN+U can choose the wrong magnetic order, or give one to a crystal that really has none."], "caution": "The crystal's structure or ground state is in some doubt; see the notes after the results.", "values": {"conductivity_W_per_m_K": 9.0, "conductivity_by_axis_W_per_m_K": {"a": 9.9, "b": 8.3, "c": 8.7}, "isotopically_pure_conductivity_W_per_m_K": 9.0, "conductivity_in_100_nm_grains_W_per_m_K": 4.9, "conductivity_by_axis_within_one_100_nm_grain_W_per_m_K": {"a": 5.2, "b": 4.8, "c": 4.8}, "frequency_below_which_heat_is_carried_in_100_nm_grains_cm-1": {"50%": 78, "90%": 304}, "percent_of_heat_by_the_lowest_three_branches_in_100_nm_grains": 60, "lattice_thermal_diffusivity_mm2_per_s": 3.1, "isochoric_heat_capacity_MJ_per_m3_K": 2.92, "heat_carriers": {"median_free_path_nm": 85, "median_speed_km_per_s": 3.1, "median_lifetime_ps": 25, "percent_of_heat_capacity_that_carries_half_the_heat": 0.42}, "frequency_below_which_heat_is_carried_cm-1": {"50%": 64, "90%": 251}, "percent_of_heat_by_frequency_cm-1": {"0 to 50": 30, "50 to 100": 50, "100 to 150": 5, "150 to 200": 1, "200 to 250": 4, "250 to 300": 4, "300 to 350": 2, "over 350": 3}, "percent_of_heat_by_branch": {"1": 26, "2": 21, "3": 31, "4": 3, "5": 1, "6": 0, "7 to 60": 18}, "modes_that_carry_the_most_heat": [{"branch": 3, "at": "q = (1/7, 0, 0)", "equivalent_wavevectors": 2, "frequency_cm-1": 56, "speed_km_per_s": 6.1, "lifetime_ps": 66, "percent_of_heat": 6.7}, {"branch": 3, "at": "q = (0, 0, 1/9)", "equivalent_wavevectors": 2, "frequency_cm-1": 45, "speed_km_per_s": 6.0, "lifetime_ps": 80, "percent_of_heat": 6.1}, {"branch": 3, "at": "q = (1/7, 1/5, 0)", "equivalent_wavevectors": 4, "frequency_cm-1": 79, "speed_km_per_s": 5.4, "lifetime_ps": 31, "percent_of_heat": 4.2}, {"branch": 3, "at": "q = (0, 1/5, 0)", "equivalent_wavevectors": 2, "frequency_cm-1": 55, "speed_km_per_s": 5.5, "lifetime_ps": 40, "percent_of_heat": 3.6}, {"branch": 3, "at": "q = (1/7, 0, 1/9)", "equivalent_wavevectors": 4, "frequency_cm-1": 73, "speed_km_per_s": 5.8, "lifetime_ps": 23, "percent_of_heat": 3.4}, {"branch": 1, "at": "q = (1/7, 0, 1/9)", "equivalent_wavevectors": 4, "frequency_cm-1": 37, "speed_km_per_s": 3.1, "lifetime_ps": 72, "percent_of_heat": 3.1}, {"branch": 3, "at": "q = (0, 1/5, 1/9)", "equivalent_wavevectors": 4, "frequency_cm-1": 68, "speed_km_per_s": 5.2, "lifetime_ps": 26, "percent_of_heat": 3.1}, {"branch": 1, "at": "q = (1/7, 1/5, 1/9)", "equivalent_wavevectors": 8, "frequency_cm-1": 47, "speed_km_per_s": 3.0, "lifetime_ps": 34, "percent_of_heat": 2.5}], "heat_capacity_weighted_anharmonic_linewidth_percent_of_frequency": 1.4, "cubic_forces_at_classical_thermal_displacements_percent_of_harmonic": 14, "four_phonon_percent_of_heat_carrying_phonons_scattering": 8, "tunnelling_percent_of_conductivity": 4}, "structure": {"cell": {"a": 5.515, "b": 7.496, "c": 5.191}, "sites": [["Er", "4c", 0.0709, 0.25, 0.4799], ["Cr", "4a", 0, 0, 0], ["O", "4c", 0.4602, 0.25, 0.6134], ["O", "8d", 0.1964, 0.5574, 0.6908]], "relaxed_in": "r²SCAN+U (U = 1 eV on Cr)", "starting_structure": "a measured one from the Crystallography Open Database"}, "ground_state": {"method": "r²SCAN+U", "program": "our DFT code", "energy_above_hull_meV_per_atom": 0, "magnetic_order_without_4f_moments": "antiferromagnetic"}, "notes_on_the_results": {"notes": ["The conductivity would be 10% higher without four-phonon scattering, and unchanged in the relaxation-time approximation.", "Our own correction for the longest sound waves, which phono3py's mesh samples poorly, gives 19% of the conductivity.", "The grains' walls are taken to scatter every phonon. The conductivity in grains includes 0.33 W/(m K) of tunnelling, which was calculated again with the walls' scattering added to the modes' widths. The values by axis within one grain include tunnelling.", "Tunnelling isn't calculated again for the mean values without four-phonon scattering and with one isotope of each element, but is held at 0.33 W/(m K).", "By the fitted force constants, the lowest optical mode at Γ is 85 cm⁻¹, moving the atoms mostly along b, with 85% of its kinetic energy on Er; and the lowest mode of the waves that double the cell, at q = (0, 1/2, 0), is 70 cm⁻¹, moving the atoms mostly along c, with 73% of its kinetic energy on Er, 14% on O and 13% on Cr. A mode can be low because its atoms are heavy, so these shares needn't show which atom is held most loosely.", "A separate calculation of its harmonic spectrum, by frozen waves, found no imaginary mode at its own wavevectors.", "The remaining notes are on the crystal's structure and ground state.", "Learned potentials relaxed some other structures of this formula and put them higher, and DFT didn't calculate them, so one may still be lower."]}, "run_times": {"this_property": ["Drawing of randomly displaced supercells: 2 s on 4 vCPUs (Intel Xeon).", "Our DFT code, r²SCAN+U single point, 74 runs (spin-polarised): from 14 s (60 atoms, 6 k-points) to 47 s (100 atoms, 2×2×2 k-mesh) on 16 vCPUs, summing to 33 min.", "Our DFT code, PBEsol+U single point (20 atoms, 54 k-points, spin-polarised): 24 s on 4 vCPUs (AMD EPYC).", "Our DFT code, PBEsol+U single point (20 atoms, 200 k-points, spin-polarised): 18 s on 16 vCPUs (AMD EPYC).", "Our DFT code, PBEsol+U relaxation (20 atoms, 54 k-points, spin-polarised, 5 steps): 38 s on 16 vCPUs (AMD EPYC).", "Our DFT code, PBEsol+U single point with band energies, 2 runs (20 atoms, 200 k-points, spin-polarised): 35 s (bands at 56 k-points) and 38 s (bands at 101 k-points) on 16 vCPUs (AMD EPYC).", "Our DFT code, PBEsol+U DFPT permittivity and Born charges with their ground state (20 atoms, 72 k-points, 288-point k-mesh for the field's response in a reduced basis, spin-polarised): 4.2 min on 16 vCPUs (AMD EPYC).", "phono3py and FourPhonon, phonon Boltzmann transport with three-phonon scattering and randomly sampled four-phonon processes, after a fit of force constants to given forces (20 atoms, 315 three-phonon q-points): 5.2 min on 16 vCPUs (AMD EPYC).", "Together these used 12 vCPU-hours."]}}